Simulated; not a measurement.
{"formula": "CaTiGeO5", "space_group": "C2/c", "property": "surface energy and band edges", "of": {"face": "(1 0 0)", "termination": "O, with O at 0.52 Å and CaTiGeO at 1.16 Å beneath it as cut"}, "method": {"name": "r²SCAN on a slab, with HSE06 for the band edges that are marked so", "program": "dft", "known_error": "In our tests on ten faces, ionisation energies were on average 0.4 eV off in HSE06 and 0.8 in r²SCAN, and up to 1.1 and 1.7 too low (MgO), and seven faces' affinities 0.3 and 0.4 eV off on average, and up to 0.9 and 1.2; the surface energy is untested."}, "notes": ["The band edges are the crystal's own, and leave out the face's states in the gap.", "The cut breaks 6.3 Ca–O (2.43 Å) and 6.3 Ti–O (1.98 Å) bonds per nm², for the two new faces together.", "The slab is bare and stoichiometric. A learned potential (PET-OMat) chose its cut and starting positions, from which r²SCAN relaxed it, with its middle held. A reconstruction may have been missed.", "The remaining notes are on the crystal's structure and ground state.", "In a wide-gap oxide of Ti, V, Nb, Ta, Mo or W, the gap in r²SCAN is typically 0 to 15% below the measured edge of absorption, by our tests."], "values": {"surface_energy_J_per_m2": 0.78, "ionisation_energy_eV": 7.35, "electron_affinity_eV": 4.08, "ionisation_energy_hse06_eV": 8.11, "electron_affinity_hse06_eV": 3.63, "gap_at_face_eV": 2.81, "filled_surface_states_above_valence_top_eV": 0.46, "tensile_surface_stress_averaged_over_directions_N_per_m": 2.2, "outer_atoms_move_out_from_slab_middle_A": {"O": -0.15}}, "structure": {"cell": {"a": 6.67, "b": 8.881, "c": 7.133, "beta": 113.68}, "sites": [["Ca", "4e", 0, 0.3256, 0.25], ["Ti", "4a", 0, 0, 0], ["Ge", "4e", 0, 0.6815, 0.25], ["O", "4e", 0, 0.0669, 0.25], ["O", "8f", 0.1055, 0.2088, 0.6065], ["O", "8f", 0.1902, 0.4424, 0.921]], "relaxed_in": "r²SCAN", "starting_structure": "a calculated one from the Materials Project", "slab": {"atoms": 96, "thickness_A": 18.3, "surface_cell": {"a": 7.13, "b": 8.88, "gamma": 90.0}}}, "ground_state": {"method": "r²SCAN", "program": "dft", "energy_above_hull_meV_per_atom": 0, "magnetic_order": "none"}, "run_times": {"this_property": ["The learned potential PET-OMat, first guess at the structure, which DFT may not use (16 atoms): 13 s on 4 vCPUs (AMD EPYC).", "The learned potential PET-OMat, screening and relaxations of candidate slabs, 3 runs (at most 128 atoms): from 3.0 min (1 face) to 17 min (14 faces) on 16 vCPUs (AMD EPYC), summing to 24 min.", "r²SCAN relaxation in a fixed cell, 6 runs (cell with vacuum): from 22 s (48 atoms, 9 k-points, 6 steps) to 93 s (80 atoms, 9 k-points, 9 steps) on 16 vCPUs (AMD EPYC), summing to 4.7 min.", "r²SCAN single point, 9 runs (cell with vacuum): from 8 s (48 atoms, 6 k-points) to 62 s (80 atoms, 12 k-points) on 16 vCPUs (AMD EPYC), summing to 4.0 min.", "r²SCAN single point, 3 runs (16 atoms): from 12 s to 14 s (both of those: 60 k-points) on 4 vCPUs (AMD EPYC), summing to 39 s.", "r²SCAN single point with band energies, 3 runs (cell with vacuum): from 80 s (96 atoms, 9 k-points, bands at 16 k-points) to 2.3 min (80 atoms, 12 k-points, bands at 29 k-points) on 16 vCPUs (AMD EPYC), summing to 5.0 min.", "r²SCAN single point with band energies, 2 runs (16 atoms, bands at 1 k-point): 8 s (30 k-points) and 8 s (45 k-points) on 4 vCPUs (AMD EPYC).", "HSE06 single point with band energies (16 atoms, 30 k-points, bands at 2 k-points): 22 s on 16 vCPUs (AMD EPYC).", "HSE06 single point, 2 runs (cell with vacuum): 16 min (48 atoms, 6 k-points) and 85 min (64 atoms, 4 k-points) on 16 vCPUs (AMD EPYC).", "Together these used 37 vCPU-hours.", "These runs were for 3 cuts of its faces together."]}}